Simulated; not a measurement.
{"formula": "Ti3ICl7", "space_group": "Cm", "property": "orbital make-up of the electronic states", "method": {"name": "r²SCAN+U+rVV10 (U = 1.4 eV on Ti), with Löwdin's projections of the states", "program": "our DFT code", "known_error": "In our tests on eleven compounds of Cr to Ni, VASP's U, which acts on other orbitals than our DFT code's, gave the d states 1 to 9 points more of the valence edge, in one made the lowest empty state another band's, and moved the d states' centre up by up to 0.4 eV and the anion's p down by up to 0.6 in the five where those were compared, while another choice of orbitals often changes a share by 10 to 60% of itself."}, "notes": ["Our DFT code projects the states on free atoms' orbitals, made orthogonal by Löwdin's method, and our own script averages over energy, so counts and shares are approximate.", "A shell's centre is the mean energy of the middle 80% of its filled states, over all its element's atoms, and its marks are the means around their 10% and 90% points. Its count includes its share of the bonds, so a formally empty shell has one too.", "Energies are from the valence-band top, and states are counted down to −17 eV. A shell may have gaps between its marks, so its centre is a mean and needn't be a level. Weight in a distant band can pull a mark far out, and the centre too.", "The U lowers the filled states of the shell that it acts on and raises the empty ones, so these figures depend on its size.", "The shares of the highest filled and the lowest empty state are means over any states that are degenerate with them. Those within 0.3 eV can differ, since a flatter band nearby can outweigh that state.", "The rest of the states lies in shells that aren't named, such as most elements' outer s, or in no orbital, as between the atoms. Most metals' empty p shells aren't projected on, so their neighbours' counts and shares take in part of that weight.", "These states are calculated without spin–orbit coupling, which would split I 5p.", "The remaining notes are on the crystal's structure and ground state.", "In our tests on five chlorides and bromides, the gap in r²SCAN with a U was up to 1.5 eV too narrow.", "r²SCAN+U+rVV10 can choose the wrong magnetic order, or give one to a crystal that really has none.", "A U can give moments to a compound with one d electron that really has none, as it does the metal SrVO₃, and VO₂, whose ions really pair.", "With a U, an order of the d orbitals can distort a crystal far more than it really does."], "caution": "The crystal's structure or ground state is in some doubt; see the notes after the results.", "values": {"filled_shells": {"Ti 3d": {"electrons_per_atom": 2.5, "centre_eV": -2.61, "lower_mark_eV": null, "upper_mark_eV": -0.3}, "I 5p": {"electrons_per_atom": 5.2, "centre_eV": -3.22, "lower_mark_eV": -5.1, "upper_mark_eV": -2.3}, "Cl 3p": {"electrons_per_atom": 5.5, "centre_eV": -4.06, "lower_mark_eV": -5.4, "upper_mark_eV": -2.6}}, "shares_within_0.3_eV_of_the_valence_band_top_percent": {"Ti 3d": 88, "Cl 3p": 8, "I 5p": 2, "the rest": 2}, "shares_within_0.3_eV_of_the_conduction_band_bottom_percent": {"Ti 3d": 88, "Cl 3p": 8, "I 5p": 3, "the rest": 2}, "shares_of_the_highest_filled_state_percent": {"Ti 3d": 89, "Cl 3p": 8, "I 5p": 3, "the rest": 1}, "shares_of_the_lowest_empty_state_percent": {"Ti 3d": 92, "Cl 3p": 4, "I 5p": 1, "the rest": 3}, "other_spins_edge_below_the_valence_band_top_eV": 0.9, "other_spins_edge_above_the_conduction_band_bottom_eV": 0.01, "top_and_bottom_have_opposite_spins": true}, "structure": {"cell": {"a": 12.702, "b": 7.12, "c": 6.293, "beta": 91.22}, "sites": [["Ti", "2a", 0, 0, 0], ["Ti", "4b", 0.2436, 0.2627, 0.9936], ["I", "2a", 0.8368, 0, 0.3008], ["Cl", "2a", 0.1569, 0, 0.7618], ["Cl", "2a", 0.3144, 0, 0.204], ["Cl", "2a", 0.6643, 0, 0.7643], ["Cl", "4b", 0.0824, 0.2457, 0.2074], ["Cl", "4b", 0.4096, 0.2604, 0.7911]], "relaxed_in": "r²SCAN+U+rVV10 (U = 1.4 eV on Ti)", "starting_structure": "a calculated one from the Alexandria database"}, "ground_state": {"method": "r²SCAN+U+rVV10", "program": "our DFT code", "energy_above_hull_meV_per_atom": 21, "magnetic_order": "ferrimagnetic", "kind_of_order_is_decided_in_this_method": false}, "notes_on_the_results": {"notes": ["Part of Ti 3d lies far down, among the s bands, which pull its lower mark down to −7.1 eV, so that isn't given as a value.", "The remaining notes are on the crystal's structure and ground state.", "The crystal's relaxation moved far from the starting structure.", "The crystal's relaxation began in space group P3m1 with 11 atoms in the primitive cell, and didn't keep that symmetry.", "The magnetic order is undecided, since the lowest states are too close to rank with confidence.", "Against the structure on which the magnetic orders were first compared, the lowest one's relaxation strains the crystal by up to 2.0% and shifts atoms by up to 0.12 Å.", "The electrons with a U may settle in several states, and this is the lowest that a search found in this cell."]}, "run_times": {"this_property": ["Our DFT code, r²SCAN+U+rVV10 single point with density of states (11 atoms, 5×5×5 k-mesh, 9×9×9 k-mesh for the density of states, spin-polarised): 69 s on 16 vCPUs (AMD EPYC)."]}}